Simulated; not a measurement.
{"title": "SiH₂(g) + H* → SiH₃*, at a surface Si atom on H-covered Si₀.₇₅Ge₀.₂₅(001)-2×1, strained to the lattice of Si (−1.0%)", "sort": "insertion in a surface bond", "process": "epitaxy on Si₀.₇₅Ge₀.₂₅ from the vapour, or its doping, pretreatment or contamination", "equation": "SiH₂(g) + H* → SiH₃*", "surface": "H-covered Si₀.₇₅Ge₀.₂₅(001)-2×1, strained to the lattice of Si (−1.0%): rows of dimers, eight to a cell. Each dangling bond bears H. The site is a surface Si atom. In the equation, * marks a group on the surface.", "molecules": ["silylene"], "series": [{"series": "insertion in a surface bond, as the crystal changes (reaction: SiH₂(g) + H* → SiH₃*; face: (001)-2×1; cover of the other sites: H; strain: that of growth on Si; at a surface Si atom)", "what_changes": "the crystal", "here": "Si₀.₇₅Ge₀.₂₅"}, {"series": "insertion in a surface bond, as the reaction changes (crystal: Si₀.₇₅Ge₀.₂₅; face: (001)-2×1; cover of the other sites: H; strain: that of growth on Si; at a surface Si atom)", "what_changes": "the reaction", "here": "SiH₂(g) + H* → SiH₃*"}], "method": {"slab": "The slab has 7 atomic layers, and was built, before its strain, at the weighted mean of the r²SCAN+rVV10 lattice constants of Si and Ge. Its atoms are in one fixed random arrangement, apart from the site's, and other arrangements would give other values. Its lowest two layers are held, as is the underside's ending of H. The top's reconstruction and cover were chosen, and weren't tested against others. For this record DFT relaxed all but the 64 held atoms of the slab's 160 (Ge₂₇Si₈₅H₄₈), in a periodic cell of 15.37 by 15.37 Å at 90° (2.36 nm²) that is 27.5 Å high.", "dft": "Plane-wave PAW DFT in our DFT code, with a cutoff of 510 eV (around which the plane waves fade out), the single k-point (0.25, 0.25), Gaussian smearing of 0.02 eV and a dipole correction. Each gas is one molecule in a box, at the same cutoff. Structures were converged on r²SCAN+rVV10's own forces, to 0.03 eV/Å unless a doubt says otherwise, by our optimiser, in which a learned potential only chooses the next point. Each energy is then a single point with a search for lower electronic states, magnetic ones included. The values in HSE06-D3(BJ), rev-vdW-DF2, RPBE and ωB97M-V are such single points on r²SCAN+rVV10's structures, and not those methods' own minima or saddles. RPBE has no dispersion term, so can put a state that dispersion binds, as it does a large adsorbed molecule, far too high.", "search": "Paths were searched with the potential PET-MAD (PET-MAD-S 1.6, learned from r²SCAN without spin), with D3(BJ) added. From 1 choice of reacting atoms it relaxed 112 poses with the bonds half made, tried to climb from 19 of them to saddles, and drove the bonds from 10 other starts, and found 10 paths, repeats included. One of the lowest paths was then tried in DFT. A lower path, or another reaction altogether, may exist. Any barrier between the gas and the path's start wasn't searched for in DFT.", "clusters": "A value “on a cluster” is the slab's in ωB97M-V, plus the named method's less ωB97M-V's on H12GeSi4, which is cut from each structure around the reacting atoms, with H on its 8 cut bonds. A gas is its own cluster. Those runs are our DFT code's, all-electron and scalar-relativistic, with the functionals in x2c-TZVPPall with added diffuse functions, and with no counterpoise correction. CCSD(T) is on restricted Hartree–Fock orbitals, with a frozen core and frozen natural orbitals, in x2c-TZVPPall, and MP2 adds the step to x2c-QZVPPall with diffuse functions, without extrapolating. Whatever the cluster leaves out, such as most of a molecule's binding by dispersion, stays the hybrid's. As a test of the cut, the change from r²SCAN+rVV10 to ωB97M-V in the reaction energy differs by 0.05 eV between cluster and slab, or 2% of that value.", "zero_point_terms": "They are harmonic, from the vibrations of 9 atoms at and around the reacting bonds, with all the others held. Each is for r²SCAN+rVV10's own states, and needn't suit a method whose value is between others."}, "known_errors": ["This sort of step hasn't been checked against measurements. Where 17 of our saddles' energies from the gas were set against experiments, mostly for small molecules on silicon and metals, r²SCAN+rVV10 was off by 0.38 eV on average (70% of their mean size), and too low in 16. On the same structures the error was 0.30 eV (55%) in rev-vdW-DF2, 0.28 eV (51%) in RPBE.", "In 94 random steps of this kind, a second search with two to four times the tries found a path more than 0.1 eV lower, or one with no barrier, in 6, where barriers averaged 1.0 eV. Six slower ones hadn't ended, and neither search can find a mechanism that wasn't among its routes.", "On our structures, mostly of non-metals, VASP's single points repeated 133 of r²SCAN+rVV10's barriers to 0.008 eV on average (1% of their mean size), and 159 reaction energies to 0.012 eV (1%). A finer k-mesh moved such values by under 0.01 eV on average (under 1%), and by 0.17 eV at most.", "Energies are electronic ones, extrapolated to no smearing, with no zero-point, thermal or entropy terms and no spin–orbit coupling. They hold for this slab and coverage, and the slab's size wasn't varied for this case."], "doubts": ["Some of these results are doubtful; see the notes after them."], "reacting_bonds": {"site_and_mechanism": "the Si atom enters the Si–H bond", "bonds_to_form": ["Si161–Si11", "Si161–H159"], "bonds_to_break": ["Si11–H159"]}, "outcome": "No barrier was found along this path. DFT followed it downhill to the reacted state. It starts 0.13 eV below the reactants apart, with the gas's nearest atom 3.3 Å from one of the surface's.", "values": [{"quantity": "barrier from the path's start to its end", "definition": "No saddle was found, in r²SCAN+rVV10. The other methods didn't test that.", "eV": {"r²SCAN+rVV10": 0.0}}, {"quantity": "reaction energy", "definition": "The energy of the path's end less that of the reactants apart. It's negative where the step releases energy. The product is the minimum in which this path ends, and may not be the lowest.", "eV": {"r²SCAN+rVV10": -2.98, "CCSD(T) on a cluster": -2.74, "HSE06-D3(BJ)": -3.04, "rev-vdW-DF2": -2.76, "RPBE": -2.48, "ωB97M-V": -2.68}, "agreement": "The slab's 4 methods with dispersion agree on the sign, and span 0.36 eV, or 12% of r²SCAN+rVV10's value. RPBE, without dispersion, has the same sign as r²SCAN+rVV10.", "zero_point_term_to_add_eV": {"r²SCAN+rVV10": 0.15}}], "states": {"about": "All of these are r²SCAN+rVV10's, unless a key names another method. An atom's number is its place in the cell, and a bonded neighbour is any atom within about 1.3 times the sum of the covalent radii, which at a saddle can be a mere contact. Energies count from the surface before the step, with any arriving gas far away. Stiff vibrations are the harmonic ones above 1300 cm⁻¹, of the atoms around the reacting bonds alone. Bader's charges are left out where their basins were doubtful, and on a slab with covalent bonds between like atoms, where their signs can mislead. Löwdin's are on another scale, and are too positive by the electrons that their orbitals miss, as their mean shows. A slab's gap and edges are those of the whole thin slab at its k-points, surface states and underside included, so they aren't the material's own. Those points omit Γ, so they can overstate even the slab's gap, and serve only to compare states. Where a molecule has no bound empty level, its LUMO is a state of its box. The dipole is the whole cell's, and is positive where its positive end is on top.", "in_order": [{"state": "the surface before the step", "is": "a minimum", "lengths_Å": {"Si11–H159": 1.49}, "stiff_vibrations_per_cm": [2156, 2162], "bonded_neighbours_Å": {"Si11": "H159 1.49, Si27 2.34, Si12 2.40, Ge23 2.38", "H159": "Si11 1.49"}, "loewdin_charges_e": {"Si11": 0.17, "H159": -0.04, "mean of all atoms": 0.04}, "gap_eV": {"r²SCAN+rVV10": 1.97, "HSE06-D3(BJ)": 2.42}, "band_edges_from_the_vacuum_eV": {"r²SCAN+rVV10": {"highest_filled": -5.23, "lowest_empty": -3.26}, "HSE06-D3(BJ)": {"highest_filled": -5.46, "lowest_empty": -3.04}}, "dipole_e_Å": 0.23}, {"state": "the arriving gas", "is": "a molecule of SiH₂", "stiff_vibrations_per_cm": [2040, 2044], "bonded_neighbours_Å": {"Si161": "H163 1.52, H162 1.52"}, "loewdin_charges_e": {"Si161": 0.29, "mean of all atoms": 0.05}, "homo_lumo_gap_eV": {"r²SCAN+rVV10": 2.58, "HSE06-D3(BJ)": 3.01}}, {"state": "the path's start", "is": "no minimum, but the point from which DFT's free relaxation began, as the potential's search placed it", "energy_eV": -0.13, "lengths_Å": {"Si161–Si11": 4.39, "Si161–H159": 3.32, "Si11–H159": 1.5}}, {"state": "the path's end", "is": "a minimum", "energy_eV": -2.98, "lengths_Å": {"Si161–Si11": 2.33, "Si161–H159": 1.49, "Si11–H159": 3.18}, "stiff_vibrations_per_cm": [2153, 2196, 2206, 2210], "bonded_neighbours_Å": {"Si11": "Si161 2.33, Si27 2.34, Si12 2.40, Ge23 2.39", "H159": "Si161 1.49", "Si161": "H159 1.49, H162 1.49, H163 1.49, Si11 2.33"}, "loewdin_charges_e": {"Si11": 0.03, "H159": -0.06, "Si161": 0.41, "mean of all atoms": 0.04}, "gap_eV": {"r²SCAN+rVV10": 1.96, "HSE06-D3(BJ)": 2.41}, "dipole_e_Å": 0.22}]}, "structures": {"about": "Positions in Å of the reacting groups and the atoms that hold them, with the vacuum along +z. The slab is periodic in its plane, so two bonded atoms may be printed a cell apart. The minima and saddles are r²SCAN+rVV10's.", "the path's start": "Si11 8.46 7.75 15.20; Si12 10.86 7.70 15.16; Ge23 7.80 5.80 13.97; Si27 7.84 9.62 13.93; H159 7.93 7.77 16.60; Si161 9.30 9.28 19.22; H162 9.70 8.00 19.96; H163 8.23 9.57 20.27", "the path's end": "Si11 8.44 7.75 15.19; Si12 10.85 7.70 15.14; Ge23 7.80 5.80 13.96; Si27 7.84 9.62 13.91; H159 7.89 6.61 18.11; Si161 7.61 7.87 17.36; H162 8.25 9.00 18.09; H163 6.14 8.10 17.33"}, "notes_on_the_results": {"doubts": ["The single point of the arriving gas has a force of 0.24 eV/Å, where the run that made its structure had 0.01."]}, "run_times": ["relaxations with the learned potential PET-MAD and D3(BJ) (160 atoms): 39 s on 8 vCPUs (AMD EPYC).", "search for the step's paths with the learned potential PET-MAD and D3(BJ) (163 atoms): 2,774 s on 16 vCPUs (Intel Xeon).", "r²SCAN+rVV10 relaxation in our DFT code, with the learned potential PET-MAD choosing the steps, 3 runs (160 to 163 atoms): 57 to 195 s each on 16 vCPUs (AMD EPYC).", "r²SCAN+rVV10 single point in our DFT code, with a search for lower electronic states, 5 runs (160 to 163 atoms): 106 to 602 s each on 16 vCPUs (AMD EPYC).", "r²SCAN+rVV10 relaxation of a molecule in our DFT code, with the learned potential PET-MAD choosing the steps (3 atoms): 16 s on 8 vCPUs (AMD EPYC).", "r²SCAN+rVV10 single point of a molecule in our DFT code, with a search for lower electronic states (3 atoms): 55 s on 8 vCPUs (AMD EPYC).", "r²SCAN+rVV10 search for saddles and their ends in our DFT code, with the learned potential PET-MAD choosing the steps (163 atoms): 358 s on 16 vCPUs (AMD EPYC).", "rev-vdW-DF2 single point of a molecule in our DFT code, with a search for lower electronic states (3 atoms): 14 s on 8 vCPUs (AMD EPYC).", "RPBE single point of a molecule in our DFT code, with a search for lower electronic states (3 atoms): 8 s on 8 vCPUs (AMD EPYC).", "HSE06-D3(BJ) single point of a molecule in our DFT code, with a search for lower electronic states (3 atoms): 20 s on 8 vCPUs (AMD EPYC).", "ωB97M-V single point of a molecule in our DFT code, with a search for lower electronic states (3 atoms): 45 s on 8 vCPUs (AMD EPYC).", "rev-vdW-DF2 single point in our DFT code, with a search for lower electronic states, 2 runs (160 to 163 atoms): 71 to 110 s each on 16 vCPUs (AMD EPYC).", "RPBE single point in our DFT code, with a search for lower electronic states, 2 runs (160 to 163 atoms): 63 to 81 s each on 16 vCPUs (AMD EPYC).", "HSE06-D3(BJ) single point in our DFT code, with a search for lower electronic states, 2 runs (160 to 163 atoms): 27 to 32 s each on one H200.", "ωB97M-V single point in our DFT code, with a search for lower electronic states, 2 runs (160 to 163 atoms): 83 to 88 s each on one H200.", "r²SCAN+rVV10 force constants by finite differences in our DFT code, 2 runs (160 to 163 atoms): 455 to 698 s each on 16 vCPUs (AMD EPYC).", "r²SCAN+rVV10 force constants by finite differences in our DFT code (3 atoms): 43 s on 8 vCPUs (AMD EPYC).", "single points of a molecule or a capped cluster in HSE06-D3(BJ), ωB97M-V, r²SCAN+rVV10, in a triple-zeta basis, in our DFT code, 3 runs (3 to 17 atoms): 4 to 10 s each on 8 vCPUs (AMD EPYC).", "CCSD(T) of a molecule or a capped cluster in a triple-zeta basis, with MP2 in a quadruple-zeta one, in our DFT code, 2 runs (3 to 14 atoms): 5 to 32 s each on 8 vCPUs (AMD EPYC).", "CCSD(T) of a molecule or a capped cluster in a triple-zeta basis, with MP2 in a quadruple-zeta one, in our DFT code (17 atoms): 30 s on 16 vCPUs (AMD EPYC)."]}